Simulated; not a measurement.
{"step": "CH3CHCHC* → CH3CCHC* + H*", "face": "Ni₂Al₃(10-11)", "about": "Part of a network of reactions for the thermal atomic layer deposition of Ni2Al3 on itself. The slab was cut from the crystal at rev-vdW-DF2's lattice (a = 4.023, c = 4.895 Å), and is 8.5 Å thick, with its lowest 56% of atoms held and Al outermost. In rev-vdW-DF2 it had the lowest surface energy of 27 endings of 9 low-index faces that aren't polar, each in its smallest cell, at chemical potentials midway between those of the film's equilibria with its two neighbouring solids. In rev-vdW-DF2's tests of this slab with Cl, CO and an adatom, a finer k-mesh than the energies' moved an energy of adsorption by up to 0.01 eV (0.9%), a wider cell (where the site was the same) by 0.01 eV (0.9%), and more held layers by 0.04 eV (2.9%), where the percentages are of those energies' mean size.", "method": "Plane-wave PAW DFT in our DFT code. rev-vdW-DF2 made the structures and vibrations, from starts that learned potentials proposed, and r²SCAN+rVV10, optB88-vdW and RPBE are single points on those structures. optB88-vdW is close kin to rev-vdW-DF2, so their agreement shows little, and RPBE has no dispersion, so it binds large fragments too weakly. A star marks what is adsorbed. Each fragment is alone in its cell on a clean face, where a film that grows is crowded and rough. Energies are electronic, with no zero-point energy unless they say so. The slab is Al60Ni30, with its lowest 50 atoms held, in a cell of 1.21 nm² by 27.5 Å, with a dipole correction. Its k-mesh is 2×2 shifted for structures and 3×3 for energies, which are extrapolated from a Gaussian smearing of 0.2 eV. Each energy had a search for lower electronic states. rev-vdW-DF2's also tested for a magnet, and the other methods have spin only where it found one. Wavenumbers are with the slab held still, so by the reduced mass the stretch of a bond to one of its atoms is too low, by up to about half where that atom is much the lighter. Reactants and products are each at their lowest found, and apart, from runs that aren't among those timed here. Atoms count as bonded within 1.22 times the sum of their covalent radii plus 0.1 Å, and hollows of different stacking aren't told apart.", "search": "The learned potential PET-MAD began 18 scans and 40 guesses with the bonds half made, and refined the lowest, which it also tried at 24 other places. Another learned potential climbed from 32 copies of the lowest tops. DFT tried 2 of the lowest paths, and a lower one may exist. Moves between sites and conformers are taken to be faster than the step. One calculator jumped between all these structures, which is the likely cause of any warning on its trajectory's energy.", "known_errors": ["Against 15 barriers of small molecules on Ru, Rh, Ir and NiAl, derived from measurements (three are those of functionals that match molecular beams, one of them RPBE), the mean absolute error was 0.41 eV (46% of the mean size) in rev-vdW-DF2, 0.50 (55%) in r²SCAN+rVV10, 0.35 (39%) in optB88-vdW and 0.16 (18%) in RPBE. On average rev-vdW-DF2 put the 7 from the gas 0.56 eV (77%) too low, the 5 splittings on the surface 0.29 eV (31%) too low and the 3 recombinations 0.28 eV (22%) too high. In rev-vdW-DF2, 29 differences between them of over 0.2 eV (0.87 on average) were 58% off, and 86% had the right sign. So rev-vdW-DF2 missed our pass mark (0.2 eV and 25%, with differences under 50% off and 85% right in sign). RPBE met it. Trends between faces are barely tested. No measured case had a halogen, a precursor or a large ligand, or was on Mo or a silicide.", "A random 162 steps were searched again on PET-MAD alone, about three times as hard and from another seed. In rev-vdW-DF2 its top was over 0.1 eV lower (about 14% of a typical barrier) in 24, and that much higher in 11. Only 10 of the lower ones were converged saddles that lead to the products, and those were at most 0.5 eV lower.", "As a test of the program alone, VASP made r²SCAN+rVV10 single points on the same structures for 1099 steps of smaller fragments without spin. Its barriers differed from our DFT code's by a mean 0.004 eV (0.6% of their mean size), and by at most 0.03."], "outcome": "The top is a saddle that was converged on DFT's forces, with a negative curvature along its mode. DFT relaxations from its two sides gave the structures before and after it. Those could stop at 0.05 eV/Å, so either may be a shelf and no true minimum.", "top_above_the_reactants_eV": {"rev-vdW-DF2": 0.98, "r²SCAN+rVV10": 1.08, "optB88-vdW": 1.0, "RPBE": 1.17, "range": "0.19 eV, 18% of their mean size (0.10 eV without RPBE)"}, "reaction_energy_eV": {"rev-vdW-DF2": -0.08, "r²SCAN+rVV10": -0.06, "optB88-vdW": -0.15, "RPBE": 0.04, "range": "0.19 eV, of values near zero (0.09 eV without RPBE)", "signs": "differ, but only by RPBE's"}, "rates": {"about": "By transition-state theory, at kT/h over the highest in free energy of the top and the two sides, with no tunnelling, diffusion or count of equivalent paths. Where two fragments meet, a constant is per site, and is to be multiplied by both coverages. The adsorbate's atoms vibrate harmonically on a rigid slab, with imaginary modes and those under 50 cm⁻¹ raised to that, which understates the entropy of what is loosely bound.", "°C": [200, 300, 400], "forward": {"rev-vdW-DF2_zero_point_change_to_the_top_eV": -0.21, "rev-vdW-DF2_prefactor_over_the_top_at_300_°C_per_s": "1.3e+12", "log10_rate_constant_per_s": {"rev-vdW-DF2": [3.9, 5.3, 6.4], "r²SCAN+rVV10": [2.7, 4.4, 5.6], "optB88-vdW": [3.6, 5.2, 6.3], "RPBE": [1.7, 3.6, 4.9], "range": [2.2, 1.7, 1.5], "range_without_RPBE": [1.2, 0.9, 0.8]}}, "backward": {"rev-vdW-DF2_zero_point_change_to_the_top_eV": -0.07, "rev-vdW-DF2_prefactor_over_the_top_at_300_°C_per_s": "6.7e+12", "log10_rate_constant_per_s": {"rev-vdW-DF2": [2.3, 4.1, 5.5], "r²SCAN+rVV10": [1.3, 3.4, 4.8], "optB88-vdW": [1.3, 3.4, 4.8], "RPBE": [1.4, 3.4, 4.8], "range": [1.0, 0.7, 0.7], "range_without_RPBE": [1.0, 0.7, 0.7]}}}, "in_rev-vdW-DF2": {"apart": {"CH3CHCHC*": "C to 4 Al", "CH3CCHC*": "C to 4 Al; C to 1 Al (×2)", "H*": "H to 1 Al"}, "along_the_path": {"before": {"eV_against_the_top_on_the_structures_mesh": -1.02, "parting_C4–H5_Å": 1.1, "bonded": "C to 4 Al; C to 1 Al (×2)"}, "top": {"eV_against_the_top_on_the_structures_mesh": 0.0, "parting_C4–H5_Å": 1.59, "bonded": "C to 4 Al; C to 1 Al (×2); H to 1 Al"}, "after": {"eV_against_the_top_on_the_structures_mesh": -0.87, "parting_C4–H5_Å": 3.19, "bonded": "C to 4 Al; C to 1 Al (×2); H to 1 Al"}}, "at_the_top": {"bonds_to_the_slab_Å": {"C1–Al(s)": [2.01, 2.08, 2.11, 2.25], "C2–Al(s)": [2.48], "C4–Al(s)": [2.01], "H5–Al(s)": [1.89]}, "own_bonds_Å": {"C1–C2": 1.48, "C2–H3": 1.1, "C2–C4": 1.39, "C4–C6": 1.5, "C6–H7": 1.1, "C6–H8": 1.1, "C6–H9": 1.1}, "bader_charge_e": -3.12, "bader_charges_e": {"C1": -2.11, "C2": -0.07, "H3": 0.01, "C4": -0.59, "H5": -0.39, "C6": 0.04, "H7": -0.0, "H8": -0.0, "H9": -0.01}, "work_function_eV": {"clean": 3.87, "with_it": 3.92}, "largest_move_of_a_slab_atom_Å": 0.39, "wavenumbers_cm-1": "1150i 76 127 148 183 257 316 346 413 461 619 742 820 901 957 1033 1070 1091 1215 1354 1393 1429 1433 2910 2923 2962 2974", "structure_Å": "C1 0.00 0.00 0.92; C2 0.30 0.66 2.21; H3 0.02 0.17 3.16; C4 1.04 1.84 2.18; H5 0.39 3.16 1.55; C6 1.67 2.45 3.39; H7 1.00 2.46 4.26; H8 2.58 1.89 3.68; H9 1.98 3.49 3.20; Al(s) -1.51 1.01 -0.10; Al(s) 1.65 -0.90 -0.04; Al(s) 1.17 1.77 0.17; Al(s) -0.92 -1.59 0.11; Al(s) 0.37 4.51 0.23"}}, "run_times": ["a search for a fragment's poses with the learned potential PET-MAD (99 atoms): 830 s on 16 vCPUs (Intel Xeon).", "a search for a step's saddles with the learned potential PET-MAD (99 atoms): 1,137 s on 16 vCPUs (AMD EPYC).", "rev-vdW-DF2 search for a saddle and its ends in our DFT code, with the learned potential PET-MAD choosing the steps (99 atoms): 652 s on 16 vCPUs (AMD EPYC).", "rev-vdW-DF2 relaxation of a slab in our DFT code (90 atoms): 31 s on 16 vCPUs (AMD EPYC).", "rev-vdW-DF2 single point on a slab in our DFT code, with a search for lower electronic states, 3 runs (90 to 99 atoms): 22 to 587 s each on 16 vCPUs (AMD EPYC, Intel Xeon).", "r²SCAN+rVV10 single point on a slab in our DFT code, with a search for lower electronic states, 2 runs (90 to 99 atoms): 186 to 209 s each on 16 vCPUs (Intel Xeon).", "optB88-vdW single point on a slab in our DFT code, with a search for lower electronic states, 2 runs (90 to 99 atoms): 47 to 123 s each on 16 vCPUs (AMD EPYC, Intel Xeon).", "RPBE single point on a slab in our DFT code, with a search for lower electronic states, 2 runs (90 to 99 atoms): 36 to 205 s each on 16 vCPUs (AMD EPYC, Intel Xeon).", "searches for saddles and their ends with a learned potential, and not DFT (99 atoms): 25 s on one shared H100.", "rev-vdW-DF2 force constants of an adsorbate by finite differences in our DFT code, 2 runs (99 atoms): 559 to 1,252 s each on 16 vCPUs (AMD EPYC, Intel Xeon)."]}